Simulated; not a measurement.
{"material": "amorphous SiO₂/largely crystalline HfO₂ with an oxide layer of Mg", "family": "dipole layers between amorphous silica and largely crystalline hafnia", "design": {"dopant": "Mg", "codopant": null, "share": 50}, "added_cations_1e14_per_cm2": {"Mg": 7.26}, "method": "Learned potentials made this structure. NEP89 quenched the two films, and PET-MAD relaxed them, and then, with every mass set to 25 u, melted the middle of the stack at 5000 K, held it at 3200 K for 4.5 ps, cooled it to 1400 K in 9 ps and then to 100 K, and relaxed it. r²SCAN at 500 eV (PAW, Γ point, dipole correction) then relaxed it for up to 12 steps, towards 0.12 eV/Å. Atoms tagged 0 stayed where the potentials put them, and those tagged 2 moved as one body. A threshold shift is the vacuum step of a blank, which is the same stack with a layer of HfO₂, less this stack's.", "check_against_measurements": "This method missed its check: for six elements, differences between mean shifts were 0.32 V off, where 0.25 was allowed and predicting no change gives 0.44. That supports a large change's direction, and not its size. The other quantities are unchecked.", "limits": "There is no silicon channel, gate metal or fixed charge, and the layer was put at the interface by hand. The potentials have no explicit long-range electrostatics. PET-MAD's energies favour large dipoles more than r²SCAN's do, so it probably exaggerates differences between layers. The slab's free faces can set its gap.", "note": "This is one small glass. Its step scatters by about 0.8 V from glass to glass, so only the mean of many is a prediction. A state's shares are as the DFT code divides it among the atoms, and another division would give other shares.", "caution": "Some of these results are doubtful; see the notes after them.", "zero_of_the_shifts": "The blank only adds HfO₂ to HfO₂, which should shift nothing, yet its vacuum step lies 0.26 ± 0.05 V from that of the stack with no layer, for an unknown cause. So the zero of these shifts is unsure by about that much, and those from the blank were mostly more negative than the measured ones.", "threshold_shift_of_all_cells_V": {"mean": -0.404, "standard_error": 0.085, "cells": 128, "mean_from_the_stack_with_no_layer": -0.139}, "r2SCAN": {"vacuum_step_hafnia_less_silica_eV": -0.359, "slab_gap_eV": 4.257, "highest_filled_state_shares": {"Si": 0.0, "O": 0.96, "Hf": 0.04, "Mg": 0.0}, "lowest_empty_state_shares": {"Si": 0.02, "O": 0.49, "Hf": 0.42, "Mg": 0.07}, "threshold_shift_V": -0.907, "largest_force_left_eV_per_angstrom": 0.081, "dopants": {"Mg": {"effective_coordination_number": 3.99, "oxygen_bond_angstrom": 2.011, "share_of_its_oxygens_on_Si": 0.43, "share_of_its_oxygens_on_Hf": 0.68}}, "Si_O_Si_bridges": 43, "oxygens_on_one_Si": 10, "O_O_bonds": 0}, "structure_from_the_learned_potentials": {"cell_angstrom": [10.5, 10.5, 28.0], "elements": "Si O Si O O O O O O Si O O Si O O O Si O O O Si O O O Si O O O O O Si O Si Si Si Si Si Si O O O O O Si Si O O O Si O O Si O Si Si O O Si O Si O O O O Si O O O O O Si O O O O Hf O O O O Hf O O Hf O Hf Hf O O O O O Hf O Hf O Hf O Hf Hf Hf O Hf O Hf O Hf O Hf O O Hf O O Hf O Hf O O O O O O Hf Hf Hf Hf O O O O Hf O O O O O O O O O Hf O O Mg O O Mg Mg Mg Mg O Mg O O O O O Mg Mg", "tags": "1101011001111011100000001111101011110001110010010010100110011011100100011222211212221212111121121112121222112221121122111211122112222222111122121111111111111111", "positions_angstrom": [[7.005, 4.641, 12.794], [7.649, 0.447, 12.308], [9.562, 9.841, 6.436], [8.275, 5.556, 12.285], [8.583, 8.67, 5.828], [0.323, 7.345, 15.224], [3.114, 1.143, 12.242], [3.155, 3.699, 7.992], [9.185, 4.072, 5.732], [5.406, 4.978, 10.258], [1.673, 8.66, 10.051], [3.508, 0.202, 9.867], [7.437, 7.283, 9.538], [2.905, 9.26, 7.724], [4.255, 8.255, 9.828], [5.682, 3.546, 9.556], [3.014, 9.221, 9.336], [1.441, 1.63, 7.427], [7.373, 2.01, 5.911], [2.531, 6.176, 7.441], [7.741, 3.559, 6.362], [5.068, 5.57, 7.721], [2.299, 7.861, 5.501], [6.284, 1.317, 8.182], [4.243, 0.646, 11.242], [1.37, 3.002, 9.745], [9.558, 9.39, 10.003], [4.378, 2.971, 13.836], [4.764, 7.524, 12.424], [8.574, 0.166, 7.453], [5.223, 8.373, 11.12], [7.752, 3.458, 8.018], [3.858, 7.928, 13.754], [6.842, 2.594, 9.016], [3.015, 2.462, 13.248], [6.994, 1.785, 11.731], [7.122, 0.737, 6.926], [2.515, 6.272, 5.824], [0.587, 4.054, 7.447], [9.114, 7.729, 17.099], [5.432, 1.734, 11.291], [3.855, 5.383, 9.885], [2.121, 0.061, 5.523], [1.067, 1.28, 5.858], [9.502, 5.993, 11.281], [4.037, 5.784, 5.347], [10.129, 0.573, 5.524], [10.375, 7.347, 11.742], [3.575, 5.255, 8.276], [0.416, 9.106, 6.948], [7.314, 3.028, 12.703], [7.108, 8.424, 6.527], [10.475, 4.708, 11.166], [5.492, 5.781, 6.161], [1.964, 9.177, 6.398], [6.791, 8.253, 10.714], [5.708, 4.891, 11.833], [1.657, 3.068, 8.163], [7.347, 8.009, 8.087], [0.799, 3.275, 11.257], [8.867, 6.586, 9.893], [6.373, 9.893, 6.368], [6.438, 6.038, 9.665], [2.028, 3.442, 12.354], [0.249, 8.802, 10.86], [0.985, 2.749, 5.149], [1.237, 5.369, 5.276], [7.763, 2.028, 10.266], [6.233, 7.219, 5.895], [6.572, 4.59, 5.835], [0.334, 4.105, 5.846], [6.6, 4.818, 14.328], [0.43, 9.785, 12.148], [2.342, 8.218, 21.03], [0.579, 3.285, 22.846], [4.091, 7.105, 21.317], [5.837, 5.698, 20.832], [0.492, 1.632, 19.322], [0.792, 9.385, 18.403], [7.595, 0.478, 22.782], [5.626, 0.724, 18.463], [4.087, 3.289, 22.844], [0.586, 0.476, 22.788], [4.085, 1.854, 21.319], [1.564, 4.534, 15.249], [0.591, 7.102, 21.324], [9.401, 6.488, 18.632], [7.583, 3.288, 22.842], [7.454, 1.703, 18.982], [10.137, 2.222, 14.523], [9.765, 2.232, 17.054], [1.77, 0.88, 16.702], [9.333, 4.438, 22.419], [4.111, 6.716, 14.828], [3.448, 10.476, 15.984], [2.329, 0.441, 20.834], [7.396, 8.781, 16.42], [9.022, 10.201, 17.058], [8.06, 3.253, 17.785], [2.333, 4.437, 22.419], [2.273, 1.351, 18.621], [5.835, 2.969, 21.024], [2.084, 6.404, 15.398], [4.084, 5.729, 22.785], [0.581, 1.851, 21.317], [4.097, 8.537, 22.846], [5.868, 6.197, 18.598], [0.781, 6.842, 19.204], [5.836, 4.439, 22.413], [7.591, 8.538, 22.843], [5.842, 8.221, 21.022], [0.162, 9.0, 16.437], [9.414, 4.735, 17.916], [9.334, 5.698, 20.838], [2.478, 8.189, 18.374], [7.208, 0.001, 15.204], [9.344, 9.69, 22.415], [9.344, 8.219, 21.03], [4.12, 1.877, 19.256], [7.427, 2.598, 16.036], [6.408, 4.392, 18.07], [0.596, 8.534, 22.851], [5.091, 9.856, 11.792], [1.025, 2.775, 15.975], [8.833, 1.132, 15.555], [7.586, 1.854, 21.313], [5.844, 9.687, 22.414], [7.565, 6.985, 19.255], [6.343, 9.525, 17.924], [5.838, 0.445, 20.832], [7.582, 5.73, 22.791], [7.591, 7.104, 21.318], [4.088, 0.478, 22.787], [2.332, 2.966, 21.034], [9.34, 0.444, 20.827], [2.327, 5.693, 20.836], [3.58, 10.02, 18.113], [10.321, 10.039, 14.756], [2.31, 8.682, 16.339], [4.872, 1.22, 16.587], [0.585, 5.726, 22.796], [2.342, 9.687, 22.419], [4.099, 7.103, 19.186], [9.333, 2.972, 21.025], [9.264, 0.545, 10.956], [4.296, 9.392, 14.392], [2.195, 1.681, 14.457], [1.97, 5.023, 18.794], [6.553, 9.69, 13.569], [9.681, 0.292, 18.841], [0.407, 8.362, 13.532], [7.001, 8.06, 14.553], [5.83, 3.035, 15.041], [10.433, 1.979, 11.663], [2.404, 6.346, 17.362], [1.999, 3.254, 17.828], [6.249, 7.028, 16.879], [2.278, 7.75, 13.55], [0.554, 0.916, 13.32], [6.041, 6.48, 15.045]]}, "structure_after_r2SCAN": {"cell_angstrom": [10.5, 10.5, 28.0], "elements": "Si O Si O O O O O O Si O O Si O O O Si O O O Si O O O Si O O O O O Si O Si Si Si Si Si Si O O O O O Si Si O O O Si O O Si O Si Si O O Si O Si O O O O Si O O O O O Si O O O O Hf O O O O Hf O O Hf O Hf Hf O O O O O Hf O Hf O Hf O Hf Hf Hf O Hf O Hf O Hf O Hf O O Hf O O Hf O Hf O O O O O O Hf Hf Hf Hf O O O O Hf O O O O O O O O O Hf O O Mg O O Mg Mg Mg Mg O Mg O O O O O Mg Mg", "tags": "1101011001111011100000001111101011110001110010010010100110011011100100011222211212221212111121121112121222112221121122111211122112222222111122121111111111111111", "positions_angstrom": [[6.961, 4.778, 12.827], [7.679, 0.584, 12.3], [9.562, 9.841, 6.436], [8.256, 5.679, 12.314], [8.583, 8.67, 5.828], [0.133, 7.605, 15.251], [3.1, 1.236, 12.176], [3.155, 3.699, 7.992], [9.185, 4.072, 5.732], [5.41, 5.002, 10.235], [1.654, 8.79, 10.063], [3.543, 0.275, 9.83], [7.405, 7.284, 9.537], [2.905, 9.26, 7.724], [4.217, 8.305, 9.84], [5.636, 3.553, 9.538], [3.009, 9.294, 9.338], [1.441, 1.63, 7.427], [7.373, 2.01, 5.911], [2.531, 6.176, 7.441], [7.741, 3.559, 6.362], [5.068, 5.57, 7.721], [2.299, 7.861, 5.501], [6.284, 1.317, 8.182], [4.261, 0.741, 11.214], [1.347, 3.042, 9.734], [9.531, 9.454, 9.934], [4.273, 3.144, 13.739], [4.604, 7.679, 12.468], [8.574, 0.166, 7.453], [5.161, 8.426, 11.146], [7.752, 3.458, 8.018], [3.687, 8.161, 13.774], [6.814, 2.617, 9.006], [2.939, 2.549, 13.176], [7.013, 1.926, 11.743], [7.122, 0.737, 6.926], [2.515, 6.272, 5.824], [0.587, 4.054, 7.447], [8.861, 8.121, 17.06], [5.443, 1.83, 11.333], [3.858, 5.416, 9.874], [2.121, 0.061, 5.523], [1.067, 1.28, 5.858], [9.471, 6.087, 11.289], [4.037, 5.784, 5.347], [10.129, 0.573, 5.524], [10.337, 7.453, 11.728], [3.575, 5.255, 8.276], [0.416, 9.106, 6.948], [7.321, 3.18, 12.695], [7.108, 8.424, 6.527], [10.439, 4.805, 11.112], [5.492, 5.781, 6.161], [1.964, 9.177, 6.398], [6.711, 8.196, 10.729], [5.704, 5.008, 11.805], [1.657, 3.068, 8.163], [7.347, 8.009, 8.087], [0.72, 3.357, 11.214], [8.858, 6.656, 9.889], [6.373, 9.893, 6.368], [6.494, 5.976, 9.588], [1.927, 3.511, 12.316], [0.207, 8.896, 10.832], [0.985, 2.749, 5.149], [1.237, 5.369, 5.276], [7.748, 2.112, 10.257], [6.233, 7.219, 5.895], [6.572, 4.59, 5.835], [0.334, 4.105, 5.846], [6.472, 5.022, 14.325], [0.305, 9.923, 12.096], [2.035, 8.639, 20.948], [0.272, 3.706, 22.763], [3.784, 7.526, 21.235], [5.529, 6.119, 20.749], [0.183, 2.033, 19.234], [0.587, 9.829, 18.364], [7.288, 0.899, 22.7], [5.336, 1.124, 18.406], [3.78, 3.71, 22.762], [0.278, 0.897, 22.706], [3.778, 2.275, 21.237], [1.422, 4.807, 15.157], [0.284, 7.523, 21.242], [9.104, 6.859, 18.592], [7.276, 3.709, 22.759], [7.139, 2.146, 18.924], [10.013, 2.432, 14.424], [9.533, 2.69, 16.91], [1.481, 1.186, 16.628], [9.026, 4.858, 22.336], [3.945, 6.97, 14.868], [3.191, 10.82, 15.884], [2.022, 0.862, 20.751], [7.161, 9.151, 16.366], [8.824, 10.603, 16.975], [7.82, 3.634, 17.714], [2.026, 4.858, 22.336], [1.964, 1.639, 18.564], [5.528, 3.39, 20.941], [1.899, 6.675, 15.394], [3.776, 6.15, 22.703], [0.274, 2.272, 21.234], [3.79, 8.958, 22.763], [5.585, 6.573, 18.51], [0.476, 7.282, 19.112], [5.529, 4.86, 22.33], [7.283, 8.958, 22.761], [5.534, 8.642, 20.94], [-0.061, 9.332, 16.382], [9.18, 5.11, 17.903], [9.027, 6.118, 20.756], [2.232, 8.546, 18.326], [6.988, 0.327, 15.107], [9.037, 10.111, 22.332], [9.037, 8.64, 20.948], [3.8, 2.256, 19.174], [7.179, 2.887, 16.011], [6.158, 4.793, 17.908], [0.288, 8.955, 22.769], [5.122, 9.949, 11.75], [0.817, 3.073, 15.911], [8.599, 1.5, 15.474], [7.279, 2.274, 21.23], [5.537, 10.108, 22.332], [7.259, 7.381, 19.175], [6.131, 9.971, 17.849], [5.531, 0.866, 20.749], [7.275, 6.151, 22.708], [7.284, 7.525, 21.236], [3.78, 0.899, 22.705], [2.025, 3.386, 20.951], [9.032, 0.865, 20.745], [2.02, 6.114, 20.753], [3.349, 10.39, 18.041], [10.105, 10.254, 14.663], [2.077, 9.016, 16.298], [4.592, 1.635, 16.483], [0.278, 6.147, 22.713], [2.035, 10.108, 22.337], [3.85, 7.536, 19.119], [9.026, 3.393, 20.943], [9.23, 0.599, 10.915], [4.09, 9.644, 14.374], [2.12, 1.781, 14.395], [1.658, 5.32, 18.73], [6.5, 9.908, 13.483], [9.461, 0.593, 18.806], [0.215, 8.548, 13.524], [6.883, 8.318, 14.508], [5.47, 3.184, 15.19], [10.329, 2.084, 11.606], [2.177, 6.656, 17.357], [1.742, 3.563, 17.746], [5.98, 7.448, 16.822], [2.107, 7.986, 13.556], [0.385, 1.071, 13.291], [5.912, 6.73, 15.005]]}, "notes_on_the_results": {"known_limit": "The melt's height was fixed by an assumed volume for each oxide, mostly near its crystal's, so the added thickness largely repeats that input, and says little about which volumes suit a glass. Also, the blank's own HfO₂ opens about two Si–O–Si bridges a cell, and leaves about four more oxygens on one Si, so a gain in bridges against the blank needn't mean that a layer makes any. "}, "run_times": ["melt and quench of 2 cells with the learned potential PET-MAD, 64 runs (160 atoms): 1,959 to 4,689 s each on 4 vCPUs (AMD EPYC, Intel Xeon).", "r²SCAN relaxation, 128 runs (160 atoms): 95 to 532 s each on 16 vCPUs (AMD EPYC, Intel Xeon).", "HSE06 single point, 4 runs (160 atoms): 400 to 609 s each on 16 vCPUs (AMD EPYC, Intel Xeon)."]}